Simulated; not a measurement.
{"title": "A matched pair for the selective deposition of Mo: MoO₂Cl₂, with aniline as the inhibitor, on Mo(110) and on fluorinated HfO₂", "precursor": "MoO₂Cl₂ [dichlorodioxomolybdenum]", "inhibitor": "aniline", "co-reactant": "H₂ [hydrogen]", "series": ["Selective deposition: MoO₂Cl₂ [dichlorodioxomolybdenum], after aniline, on two surfaces. The first is bare Mo(110), and the second is each member in turn"], "method": "Plane-wave PAW DFT, on periodic slabs. Learned potentials quenched any glass and proposed the poses and paths, and r²SCAN+rVV10 refined the lowest, so it gives the structures, bond lengths and charges. The other functionals' energies are single points on those structures, with hybrids only where the slab has a gap. A lower pose or path may exist, and only a few sorts of first reaction were searched. On a layer those were up to three sorts at what is left of the surface, and one attack on the inhibitor.", "known_errors": "Such calculations failed our test of whether they predict a measured selectivity. A kinetic rule, which we fixed beforehand, turned their energies into a call of growth on one surface, on the other, or with no selectivity. It was right for 22 of 50 published cases (44%), where always saying “no selectivity” is right for 25. Of the 25 selective cases it got 6 and had 3 backwards, and it called 9 of the other 25 selective. Where all the functionals agreed it was right for 19 of 38. On 24 further cases it got 11, as does that same guess. This tests the slabs, the energies and that rule together, and says nothing of any one energy's accuracy. The simpler comparisons of rates that are given here weren't tested themselves, and neither they nor the methods' agreement should be read as a forecast of whether or where a film grows. Each surface is one small, ideal patch, which is taken to stay as it is. A rate is that of the most reactive site that was found, however scarce, so a face with few such sites can seem as reactive as one with many. Steps, grain boundaries, dirt, later reactions, the precursor's decomposition in the gas and the growth of nuclei are left out, so a ratio of first steps' rates isn't a film's selectivity. This method's transition states missed our check against measurements: r²SCAN+rVV10 put 18 of 19, mostly of small molecules on silicon and metals, lower against the gas than experiments do, and was off by 0.38 eV on average (76% of their mean size, or 3.7 decades in a rate at 250 °C), and rev-vdW-DF2 by 0.30 eV (59%). A second check judged r²SCAN+rVV10's mean errors by pass marks that we fixed beforehand. Its measurements are mostly of small molecules, and its desorptions mostly of weakly bound ones, near 200 K. The 55 free-energy barriers to desorption from metals were 22% off, mostly too high, which passes, but is no better than guessing one value for all (rev-vdW-DF2 was 30% off, mostly too low, and misses). Without Au and Ag r²SCAN+rVV10's error is 32%, which would miss. The 31 on bare oxides and graphite were 18% off, which passes (rev-vdW-DF2 was 29% off, and misses). The 20 prefactors of desorption were 1.5 decades off, mostly too high, which only just passes, but is no better than guessing one value for all. The 16 free-energy barriers to a first reaction on metals were 26% off, mostly too low, which misses (rev-vdW-DF2 was 26% off, mostly too low, and misses). The 14 free-energy barriers to a layer's decomposition on metals were 51% off, mostly too high, which misses, and is no better than guessing one value for all (rev-vdW-DF2 was 50% off, and misses). The worst was four times too high, in a perfect layer that left its fragments no free site, and 3 more layers gave no value. The 10 chances that a precursor reacts at a collision were 4.2 decades off, too high in 8, which misses, and is no better than guessing one value for all (rev-vdW-DF2 was 4.0 decades off, too high in 8, and misses). About half of those references are our estimates from the dose that saturates a face, whereas the calculation is for its best site. The 12 chances that H₂ or CH₄ reacts at a collision with a metal were 1.6 decades off, too high in 12, which passes (rev-vdW-DF2 was 1.0 decades off, too high in 10, and passes). The 43 full layers' densities were 27% off, which misses. On metals the outcome was right for 42 of 43 molecules that react on heating, and 18 of 27 that leave whole, which misses. Another 5 of its slowest cases hadn't ended. No rate was checked for a precursor of Mo, Ru or Hf, on a native oxide, or for any precursor on a layer. The fluorinated HfO₂ slab isn't in its lowest form. The values here count from the slab as it was prepared, unless they say otherwise.", "definitions": "Energies are electronic ones, in eV, with no zero-point term. A binding energy, a top and a reaction energy count from the surface and the molecule apart, and are negative where they lie lower. A reaction's top is its highest saddle, or what stands in for one, and its products may lie higher still. Its barrier is that top above the whole molecule's bound state, as it's given. No barrier was searched between that state and the gas or a path's start, so the desorption barrier is taken as the binding's size. A reaction's values are those of the site where its path was followed, and its product may lie lower at another. A table of the fastest reaction's rates takes each method's own fastest at each temperature. But on a layer each reaction's way in from the gas was followed too, and gives the top where it's the harder step. A layer's loss counts from the intact layer, with any co-reactant apart. It's that of one of the better-held molecules, so a weaker one may go sooner, and the last ones later. A method that has no value for it is given r²SCAN+rVV10's in the fates. Those and the uptakes are a freshly dosed layer's, before any co-reactant. A star marks what is bound to the surface, and ·H a molecule or ligand that has taken up a hydrogen.", "rates": {"about": "Rates are by transition-state theory, from each named method's energies on r²SCAN+rVV10's structures, with a value for each temperature. The spread is the range of the methods' logarithms. rev-vdW-DF2 and optB88-vdW are close kin, so their agreement shows little. Gases are ideal, with their translation, rigid rotation, symmetry number and spin. Calculated vibrations are r²SCAN+rVV10's harmonic ones, of the whole molecule and of the surface's light atoms that it engages. A small imaginary one counts as real, and any under 50 cm⁻¹ is raised to that. Vibrations from the clean face are r²SCAN+rVV10's harmonic ones for the same sort of state without the inhibitor, so they leave out any entropy that crowding takes. Estimated vibrations come from a rule of ours, which turns a gas's rigid motions into soft vibrations and is fitted to calculated ones, so their prefactors are only typical ones. On 919 calculated states, most of them outside that fit, it misses the free energy's thermal part by 12% on average (about 13-fold in a rate at 280 °C), and by far more with bulky ligands, so it's shifted to match a like calculated state where there is one. Every site is taken to cover 0.2 nm², to match the calculated one, to ignore its neighbours and to trap each molecule that strikes it while it's empty. Desorption follows from that by detailed balance. “At once” marks a constant over kT/h, about 10¹³ s⁻¹, where this theory fails and no spread is given. A reaction's rate is how fast an unreacted site is converted for good, if that were its only reaction. A product can fall back until its by-product leaves, or until a further step uses it up, which is assumed to take a second. Only the time that a site spends unreacted is counted, so a rate can exceed that step's. A reaction with no barrier, whose product lies below the bound molecule, is taken straight from the gas, with no wait as that molecule, so its rate is an upper limit. A layer's group that leaves as a molecule counts as lost only once it's in the gas. An H atom that splits off an arriving molecule on a metal is assumed not to return. The rate includes the wait for a molecule, so it can't exceed the collisions, and methods that all reach that limit may still differ on the barrier. Tunnelling, other conformers and a weakly bound molecule's free gliding are left out, so the spread isn't the whole error. These are single steps on an ideal face, and not rates of growth.", "celsius": [250, 400, 550], "pressures_Pa": {"precursor": 10, "inhibitor": 100, "co-reactant": 100}}, "surfaces": {"Mo(110)": {"is": "bare Mo(110)", "work_function_eV": {"r²SCAN+rVV10": 4.74}}, "fluorinated HfO₂": {"is": "amorphous HfO₂ with 6.7 F per nm²", "note": "This is one patch of 1.2 nm² of one glass, whose sites differ from each other and from other patches'.", "slab's_band_edges_from_the_vacuum_eV": {"r²SCAN+rVV10": {"highest_filled": -7.09, "lowest_empty": -2.74}, "HSE06-D3(BJ)": {"highest_filled": -7.78, "lowest_empty": -2.34}}}}, "precursor_on_the_clean_surfaces": {"Mo(110)": {"cell": "1.12 nm², 64 atoms before the gas, 3×3 k-points and 540 eV", "doubts": ["Some of these results are doubtful; see the notes after them."], "whole_molecule": {"held_by": "4 bonds between its Mo and the face's Mo, 4 bonds between its O and the face's Mo and 5 bonds between its Cl and the face's Mo", "shortest_distances_Å": {"its Mo to the face's Mo": 2.39, "its O to the face's Mo": 1.91, "its Cl to the face's Mo": 2.51}, "its_most_stretched_bond": "Mo–Cl, by 27%", "bader_charge_of_the_bound_molecule_e": -2.42, "binding_energy_eV": {"r²SCAN+rVV10": -5.06, "rev-vdW-DF2": -4.54, "optB88-vdW": -4.52, "spread": "0.54 eV (11%)"}, "vibrations": "calculated", "desorption": {"log10_prefactor_per_second_at_400_C": 17.6, "log10_rate_constant_per_second": {"r²SCAN+rVV10": [-30.1, -19.5, -12.7], "rev-vdW-DF2": [-25.1, -15.5, -9.5], "optB88-vdW": [-24.9, -15.4, -9.4], "spread": [5.2, 4.1, 3.3]}}}, "fastest_reaction_by_r²SCAN+rVV10_at_400_C": {"equation": "MoO₂Cl₂ → MoO₂Cl* + Cl*", "doubts": ["Some of these results are doubtful; see the notes after them."], "sort": "scission of its Mo–Cl bond", "bader_charge_of_the_gas's_atoms_at_its_end_e": -2.71, "reaction_energy_eV": {"r²SCAN+rVV10": -5.98, "rev-vdW-DF2": -5.35, "optB88-vdW": -5.3, "spread": "0.68 eV (11%)"}, "vibrations": "calculated", "notes_on_the_results": {"doubts": ["No barrier was found on the path to its product, so its rate is an upper limit.", "Its reaction energy is that of a lower form of the product, to which no way was calculated."]}}, "log10_rate_of_the_fastest_reaction_per_site_per_second": {"r²SCAN+rVV10": [4.2, 4.2, 4.1], "rev-vdW-DF2": [4.2, 4.2, 4.1], "optB88-vdW": [4.2, 4.2, 4.1], "spread": [0.0, 0.0, 0.0]}, "other_reactions": [{"equation": "MoO₂Cl₂ → MoOCl* + O* + Cl*, in which further bonds part too", "doubts": ["Some of these results are doubtful; see the notes after them."], "r²SCAN+rVV10": {"reaction_energy_eV": -6.15}, "notes_on_the_results": {"doubts": ["Another proposed path, which might be lower, came to nothing in DFT.", "One of its bonds parts where no saddle was located, so its saddle is that of another stage.", "Bonds other than its own changed too, and the energies include that."]}}], "notes_on_the_results": {"doubts": ["The bound molecule has a bond far longer than in the gas (Mo–Cl, by 27%), so it's only loosely called whole.", "The single point of the bound molecule has a force of 0.18 eV/Å, where the run that made its structure had 0.02. That run had no spin, and the single point has moments."]}}, "fluorinated HfO₂": {"cell": "1.19 nm², 97 atoms before the gas, 1×1 k-points and 570 eV", "doubts": ["Some of these results are doubtful; see the notes after them."], "whole_molecule": {"held_by": "1 bond between its O and the face's Hf and 1 bond between its Mo and the face's O", "shortest_distances_Å": {"its O to the face's Hf": 2.1}, "its_most_stretched_bond": "Mo–O, by 7%", "bader_charge_of_the_bound_molecule_e": -0.09, "binding_energy_eV": {"r²SCAN+rVV10": -1.5, "rev-vdW-DF2": -1.14, "optB88-vdW": -1.3, "HSE06-D3(BJ)": -1.76, "ωB97M-V": -1.37, "spread": "0.62 eV (41%)"}, "vibrations": "calculated", "desorption": {"log10_prefactor_per_second_at_400_C": 17.7, "log10_rate_constant_per_second": {"r²SCAN+rVV10": [4.6, 7.5, 9.3], "rev-vdW-DF2": [8.1, 10.3, 11.6], "optB88-vdW": [6.5, 9.0, 10.6], "HSE06-D3(BJ)": [2.0, 5.6, 7.7], "ωB97M-V": [5.9, 8.5, 10.2], "spread": [6.1, 4.7, 3.9]}}}, "fastest_reaction_by_r²SCAN+rVV10_at_400_C": {"equation": "MoO₂Cl₂ → MoO₂Cl* + Cl*, with one of the face's O pulled off it and onto the Mo in the product's settled form", "doubts": ["Some of these results are doubtful; see the notes after them."], "sort": "scission of its Mo–Cl bond", "lengths_at_its_top_Å": {"Mo–Cl, parting": 3.07, "Mo–O, forming": 1.86, "Cl–Hf, forming": 2.8}, "bader_charge_of_the_gas's_atoms_at_its_end_e": -0.7, "barrier_eV": {"r²SCAN+rVV10": 0.57, "rev-vdW-DF2": 0.59, "optB88-vdW": 0.53, "HSE06-D3(BJ)": 0.7, "ωB97M-V": 0.42, "spread": "0.28 eV (49%)"}, "top_eV": {"r²SCAN+rVV10": -0.94, "rev-vdW-DF2": -0.54, "optB88-vdW": -0.77, "HSE06-D3(BJ)": -1.06, "ωB97M-V": -0.95, "spread": "0.52 eV (55%)"}, "reaction_energy_eV": {"r²SCAN+rVV10": -1.95, "rev-vdW-DF2": -1.56, "optB88-vdW": -1.8, "HSE06-D3(BJ)": -2.12, "ωB97M-V": -2.03, "spread": "0.56 eV (29%)"}, "vibrations": "calculated", "log10_prefactor_per_second_at_400_C": 12.9, "notes_on_the_results": {"doubts": ["By r²SCAN+rVV10 at 400 °C its product mostly falls back, so its rate rests on the assumed further step, and would be higher if that is quicker.", "Its reaction energy is that of a lower form of the product, to which no way was calculated."]}}, "log10_rate_of_the_fastest_reaction_per_site_per_second": {"r²SCAN+rVV10": [4.0, 0.6, -1.9], "rev-vdW-DF2": [0.8, -2.3, -4.3], "optB88-vdW": [3.1, -0.5, -2.8], "HSE06-D3(BJ)": [3.8, 1.9, -0.8], "ωB97M-V": [4.2, 1.2, -1.4], "spread": [3.4, 4.2, 3.5]}, "other_reactions": [{"equation": "F* + MoO₂Cl₂ → MoO₂FCl₂*, bound by one of its O in the place of that F", "r²SCAN+rVV10": {"reaction_energy_eV": -1.02}, "notes_on_the_results": {"doubts": ["At 400 °C its product mostly falls back.", "A path with a saddle 0.16 eV lower was passed over, for its poorer product or its other stages."]}}, {"equation": "MoO₂Cl₂ → MoO₂Cl* + Cl*", "r²SCAN+rVV10": {"top_eV": -0.19, "reaction_energy_eV": -1.66}, "notes_on_the_results": {"doubts": ["At 400 °C its product mostly falls back."]}}], "notes_on_the_results": {"doubts": ["The face has rearranged under the bound molecule, in that 2 of its Hf–F and 1 of its Hf–O bonds parted. The binding includes that, and no barrier to it was searched for.", "D3's coefficients for Mo switch near these structures, by a step of about 0.11 eV for each such atom, so HSE06-D3(BJ)'s values are less sure."]}}}, "inhibitor_on_the_clean_surfaces": {"Mo(110)": {"cell": "1.12 nm², 64 atoms before the gas, 3×3 k-points and 510 eV", "whole_molecule": {"held_by": "10 bonds between its C and the face's Mo and 1 bond between its N and the face's Mo", "shortest_distances_Å": {"its C to the face's Mo": 2.2, "its N to the face's Mo": 2.3}, "its_most_stretched_bond": "C–C, by 5%", "bader_charge_of_the_bound_molecule_e": -0.97, "binding_energy_eV": {"r²SCAN+rVV10": -3.47, "rev-vdW-DF2": -3.16, "optB88-vdW": -2.94, "spread": "0.53 eV (15%)"}, "vibrations": "calculated", "desorption": {"log10_prefactor_per_second_at_400_C": 18.8, "log10_rate_constant_per_second": {"r²SCAN+rVV10": [-14.3, -6.9, -2.2], "rev-vdW-DF2": [-11.3, -4.6, -0.3], "optB88-vdW": [-9.2, -2.9, 1.0], "spread": [5.1, 4.0, 3.2]}}}, "fastest_reaction_by_r²SCAN+rVV10_at_400_C": {"equation": "aniline → NHPh* + H*, by N–H scission", "doubts": ["Some of these results are doubtful; see the notes after them."], "sort": "scission of its N–H bond", "lengths_at_its_top_Å": {"N–H, parting": 1.4}, "bader_charge_of_the_gas's_atoms_at_its_end_e": -1.69, "reaction_energy_eV": {"r²SCAN+rVV10": -3.72, "rev-vdW-DF2": -3.34, "optB88-vdW": -3.16, "spread": "0.56 eV (15%)"}, "vibrations": "calculated", "log10_prefactor_per_second_at_400_C": 13.5, "notes_on_the_results": {"doubts": ["By r²SCAN+rVV10 at 400 °C its H could return within a second, so its rate holds only if that H is carried off.", "Its reaction energy is that of a lower form of the product, to which no way was calculated."]}}, "other_reactions": [{"equation": "aniline → C₆H₆N* + H*, by C–H scission", "r²SCAN+rVV10": {"reaction_energy_eV": -3.48}}]}, "fluorinated HfO₂": {"cell": "1.19 nm², 97 atoms before the gas, 1×1 k-points and 570 eV", "doubts": ["Some of these results are doubtful; see the notes after them."], "whole_molecule": {"held_by": "1 bond between its N and the face's Hf and 1 hydrogen bond between its H and the face's F", "shortest_distances_Å": {"its N to the face's Hf": 2.37, "its H to the face's F": 1.97}, "its_most_stretched_bond": "N–C, by 4%", "bader_charge_of_the_bound_molecule_e": 0.12, "binding_energy_eV": {"r²SCAN+rVV10": -1.55, "rev-vdW-DF2": -1.36, "optB88-vdW": -1.51, "HSE06-D3(BJ)": -1.63, "ωB97M-V": -1.56, "spread": "0.27 eV (17%)"}, "vibrations": "calculated", "desorption": {"log10_prefactor_per_second_at_400_C": 17.3, "log10_rate_constant_per_second": {"r²SCAN+rVV10": [3.9, 7.0, 8.8], "rev-vdW-DF2": [5.8, 8.4, 10.0], "optB88-vdW": [4.3, 7.2, 9.1], "HSE06-D3(BJ)": [3.1, 6.3, 8.3], "ωB97M-V": [3.8, 6.8, 8.7], "spread": [2.7, 2.1, 1.7]}}}, "fastest_reaction_by_r²SCAN+rVV10_at_400_C": {"equation": "F* + aniline → NHPh* + HF", "sort": "condensation of its N–H with the face's F", "lengths_at_its_top_Å": {"H–N, parting": 2.26, "H–F, forming": 0.94, "N–Hf, forming": 2.46}, "reaction_energy_with_the_by_product_in_the_gas_eV": {"r²SCAN+rVV10": 0.96, "rev-vdW-DF2": 1.16, "optB88-vdW": 1.08, "HSE06-D3(BJ)": 0.81, "ωB97M-V": 0.81, "spread": "0.35 eV (36%)"}, "desorption_barrier_of_the_by_product_eV": {"r²SCAN+rVV10": 1.16, "rev-vdW-DF2": 1.05, "optB88-vdW": 1.1, "HSE06-D3(BJ)": 1.02, "ωB97M-V": 1.08, "spread": "0.14 eV (12%)"}, "vibrations": "calculated", "log10_prefactor_per_second_at_400_C": 12.6}, "other_reactions": [{"equation": "aniline → NHPh* + H*, by N–H scission", "r²SCAN+rVV10": {"reaction_energy_eV": -0.48}, "notes_on_the_results": {"doubts": ["At 400 °C its product mostly falls back."]}}], "notes_on_the_results": {"doubts": ["The face has rearranged under the bound molecule, in that 1 of its Hf–F bonds parted. The binding includes that, and no barrier to it was searched for."]}}}, "inhibitor_layers": {"Mo(110)": {"form": "a layer of C₆H₆N from aniline, held by N–Mo and C–Mo bonds (aniline → C₆H₆N* + ½ H₂)", "molecules_in_the_cell": 4, "molecules_per_nm2": 2.6, "height_Å": 2.8, "bonds_to_the_face": {"N–Mo": {"for_each_molecule": 2.2, "mean_Å": 2.29}, "C–Mo": {"for_each_molecule": 9.5, "mean_Å": 2.43}}, "share_of_the_face_hidden_from_above": 0.93, "widest_opening_from_above_Å": 1.1, "widest_opening_with_one_missing_Å": 4.7, "energy_of_adding_the_first_eV": {"r²SCAN+rVV10": -3.3, "rev-vdW-DF2": -3.06, "optB88-vdW": -2.84, "spread": "0.46 eV (14%)"}, "loss_by_H₂": {"equation": "C₆H₆N* + H₂ → aniline + H*", "doubts": ["Some of these results are doubtful; see the notes after them."], "top_eV": {"r²SCAN+rVV10": 1.12, "rev-vdW-DF2": 1.14, "optB88-vdW": 1.23, "spread": "0.11 eV (10%)"}, "note": "In r²SCAN+rVV10 its top is crossed far faster than this, and the rate is set by the escape of what leaves.", "reaction_energy_with_the_by_product_adsorbed_eV": {"r²SCAN+rVV10": -0.27, "rev-vdW-DF2": -0.11, "optB88-vdW": -0.04, "spread": "0.23 eV (85%)"}, "reaction_energy_with_the_by_product_in_the_gas_eV": {"r²SCAN+rVV10": 2.42, "rev-vdW-DF2": 2.2, "optB88-vdW": 2.02, "spread": "0.40 eV (17%)"}, "the_same_with_the_product_settled_to_a_lower_form_which_the_rates_do_not_use_eV": {"r²SCAN+rVV10": 2.03, "rev-vdW-DF2": 1.83, "optB88-vdW": 1.66, "spread": "0.37 eV (18%)"}, "vibrations": "calculated", "notes_on_the_results": {"doubts": ["A stretch of its way has no located saddle, and a higher one may lie there.", "One of its bonds parts where no saddle was located, so its saddle is that of another stage.", "The layer is crowded, in that its weakest molecule gains 0.5 eV less than a lone one in r²SCAN+rVV10. Any one molecule's loss can relieve that, so a fast loss may only thin the layer."]}}}, "fluorinated HfO₂": {"form": "a layer of whole aniline molecules (aniline → aniline*)", "molecules_in_the_cell": 4, "molecules_per_nm2": 3.3, "height_Å": 3.8, "bonds_to_the_face": {"N–Hf": {"for_each_molecule": 1.0, "mean_Å": 2.47}}, "share_of_the_face_hidden_from_above": 0.93, "widest_opening_from_above_Å": 1.8, "widest_opening_with_one_missing_Å": 3.7, "energy_of_adding_the_first_eV": {"r²SCAN+rVV10": -1.55, "rev-vdW-DF2": -1.36, "optB88-vdW": -1.51, "HSE06-D3(BJ)": -1.63, "ωB97M-V": -1.56, "spread": "0.27 eV (17%)"}}}, "precursor_on_a_full_layer": {"Mo(110)": {"cell": "1.54 nm², with 140 atoms in the slab and its layer, 2×2 k-points and a cutoff of 540 eV", "doubts": ["Some of these results are doubtful; see the notes after them."], "whole_molecule": {"held_by": "the charge that it has traded with the surface, with hydrogen bonding of its O to an inhibitor's H", "shortest_distances_Å": {"its O to an inhibitor's H": 1.97}, "height_of_its_Mo_above_the_undisturbed_layer's_highest_heavy_atom_Å": 2.9, "bader_charge_of_the_bound_molecule_e": -0.64, "binding_energy_eV": {"r²SCAN+rVV10": -1.15, "rev-vdW-DF2": -0.97, "optB88-vdW": -1.16, "spread": "0.19 eV (17%)"}, "vibrations": "estimated", "desorption": {"log10_prefactor_per_second_at_400_C": 16.4, "log10_rate_constant_per_second": {"r²SCAN+rVV10": [6.7, 8.9, 10.3], "rev-vdW-DF2": [8.4, 10.2, 11.3], "optB88-vdW": [6.6, 8.8, 10.2], "spread": [1.8, 1.4, 1.1]}}}, "fastest_reaction_by_r²SCAN+rVV10_at_400_C": {"equation": "[C₆H₅N]H* + MoO₂Cl₂ → [C₆H₅N]MoO₂Cl* + HCl, where the inhibitor's group is in square brackets", "sort": "an attack at the inhibitor's own N–H", "lengths_at_its_top_Å": {"N–H, parting": 1.59, "H–Cl, forming": 1.43, "Mo–N, forming": 1.98}, "barrier_eV": {"r²SCAN+rVV10": 1.6, "rev-vdW-DF2": 1.59, "optB88-vdW": 1.64, "spread": "0.05 eV (3%)"}, "top_eV": {"r²SCAN+rVV10": 0.45, "rev-vdW-DF2": 0.62, "optB88-vdW": 0.48, "spread": "0.17 eV (38%)"}, "reaction_energy_with_the_by_product_in_the_gas_eV": {"r²SCAN+rVV10": 0.08, "rev-vdW-DF2": 0.19, "optB88-vdW": 0.11, "spread": "0.11 eV"}, "desorption_barrier_of_the_by_product_eV": {"r²SCAN+rVV10": 0.6, "rev-vdW-DF2": 0.52, "optB88-vdW": 0.55, "spread": "0.08 eV (13%)"}, "vibrations": "estimated", "log10_prefactor_per_second_at_400_C": 11.5}, "log10_rate_of_the_fastest_reaction_per_site_per_second": {"r²SCAN+rVV10": [-3.3, -5.0, -4.3], "rev-vdW-DF2": [-7.8, -6.3, -5.3], "optB88-vdW": [-6.5, -5.3, -4.5], "spread": [4.5, 1.3, 1.0]}, "other_reactions": [{"equation": "MoO₂Cl₂ → MoOCl₂* + O*", "doubts": ["Some of these results are doubtful; see the notes after them."], "r²SCAN+rVV10": {"top_eV": -1.02, "reaction_energy_eV": -1.22}, "notes_on_the_results": {"doubts": ["At 400 °C its product mostly falls back.", "The search moved inhibitors by up to 1.8 Å across the face, and the energies include that. No barrier to those moves was calculated, so the layer may block more than this shows."]}}], "notes_on_the_results": {"doubts": ["The bound precursor is partly or wholly an ion, with no bond to the face or the layer. Such ions repel, so this binding holds only for about one to a cell, and doesn't show that they would fill the sites. No hybrid checked that transfer of charge, which semilocal functionals tend to overstate."]}}, "fluorinated HfO₂": "It wasn't calculated, since this layer isn't shown to stay at any of these temperatures, by any of the methods."}, "precursor_on_a_layer_with_one_molecule_missing": {"Mo(110)": {"cell": "1.54 nm², with 127 atoms in the slab and its layer, 2×2 k-points and a cutoff of 540 eV", "not_searched": ["No further reaction was searched, since in the learned potential the precursor reacts freely with the face itself."], "whole_molecule": {"held_by": "bonding of its Mo to the face's Mo, bonding of its O to the face's Mo and bonding of its Cl to the face's Mo", "shortest_distances_Å": {"its Mo to the face's Mo": 2.38, "its O to the face's Mo": 2.07}, "height_of_its_Mo_above_the_undisturbed_layer's_highest_heavy_atom_Å": -0.3, "bader_charge_of_the_bound_molecule_e": -2.29, "binding_energy_eV": {"r²SCAN+rVV10": -5.66, "rev-vdW-DF2": -5.1, "optB88-vdW": -5.16, "spread": "0.56 eV (10%)"}, "vibrations": "estimated", "desorption": {"log10_prefactor_per_second_at_400_C": 18.2, "log10_rate_constant_per_second": {"r²SCAN+rVV10": [-35.3, -23.4, -15.8], "rev-vdW-DF2": [-29.9, -19.2, -12.4], "optB88-vdW": [-30.5, -19.6, -12.8], "spread": [5.4, 4.2, 3.4]}}}, "fastest_reaction_by_r²SCAN+rVV10_at_400_C": {"equation": "MoO₂Cl₂ → MoO₂Cl* + Cl*", "doubts": ["Some of these results are doubtful; see the notes after them."], "sort": "scission of its Mo–Cl bond", "lengths_at_its_top_Å": {"Mo–Cl, parting": 2.71}, "barrier_eV": {"r²SCAN+rVV10": 0.11, "rev-vdW-DF2": 0.15, "optB88-vdW": 0.15, "spread": "0.04 eV (36%)"}, "top_eV": {"r²SCAN+rVV10": -5.55, "rev-vdW-DF2": -4.96, "optB88-vdW": -5.02, "spread": "0.59 eV (11%)"}, "reaction_energy_eV": {"r²SCAN+rVV10": -5.62, "rev-vdW-DF2": -5.02, "optB88-vdW": -5.02, "spread": "0.60 eV (11%)"}, "vibrations": "from the clean face and estimated", "log10_prefactor_per_second_at_400_C": 13.2, "notes_on_the_results": {"doubts": ["By r²SCAN+rVV10 at 400 °C its product mostly falls back, so its rate rests on the assumed further step, and would be higher if that is quicker, as when its parts move apart on the metal or one of them desorbs."]}}, "log10_rate_of_the_fastest_reaction_per_site_per_second": {"r²SCAN+rVV10": [-0.4, -0.3, -0.3], "rev-vdW-DF2": [-0.8, -0.6, -0.5], "optB88-vdW": [-1.3, -1.0, -0.8], "spread": [0.9, 0.7, 0.5]}}, "fluorinated HfO₂": "It wasn't calculated, since this layer isn't shown to stay at any of these temperatures, by any of the methods."}, "comparison": {"about": "These are calculated steps on ideal slabs, and no forecast of whether or where a film grows, even where the methods agree. A rule that we built on such steps called 22 of 50 published cases of selective deposition rightly (44%), where always saying “no selectivity” gets 25. What follows comes from the same states as the rates above. The precursor's uptake is how often an empty site gains it for at least a second. Where the bound molecule stays that long, every collision is assumed to count, less any that a calculated saddle before that state turns back. Otherwise it's the collisions times the chance of its likeliest reaction that leaves its central atom there. It has a range where a product can fall back or carry that atom off, or where the whole molecule, if it ignored its neighbours, would fill most sites but leaves within a second, as the further step that uses that state up takes a second or no time. Where r²SCAN+rVV10 has a by-product leave within that second, its calculated exit is the further step, and gives no range. By our own criterion the inhibitor stays where a lone molecule takes the layer's form within 100 s at 100 Pa, and then can't return to the gas within a second. A form that loses an H to a metal, or an acidic one to a bare metallic nitride's N or a metal's adsorbed O (whose hop to the metal is assumed), stays instead unless it's over 0.2 eV uphill in free energy, with that H adsorbed or gone as H₂ at 0.1 Pa, and always where we lack the H's energy. The layer is then taken to be complete, unless heat removes one of its molecules, or takes one over the top of a scission on a metal (other than a β hydrogen's), within a second, which may only thin it, and the precursor then has no rate. Nor has it where a form that wouldn't last crosses such a top, or loses one of two fragments other than H, sooner than it returns to the gas. Otherwise, where no form stays the surface is taken to be clean, though a few molecules may still break there, and where only another form does, whose layer wasn't calculated, the precursor has no rate. A layer is full by our own cut-off on what a further molecule gains, and a missing molecule's site is as it was before the inhibitor came. Further bonds, cross-links and reactions of a molecule's leftover ligands are left out, and only a few sorts of loss were searched. A form that has given off a by-product is assumed not to return, though on a hydroxylated oxide it might, by taking a neighbouring OH's proton.", "the_inhibitor's_fate": {"Mo(110)": {"note": "These leave out its decomposition, which has no calculated rate.", "r²SCAN+rVV10": ["stays unless it decomposes", "stays unless it decomposes", "stays unless it decomposes"], "rev-vdW-DF2": ["stays unless it decomposes", "stays unless it decomposes", "stays unless it decomposes"], "optB88-vdW": ["stays unless it decomposes", "stays unless it decomposes", "stays unless it decomposes"]}, "fluorinated HfO₂": {"r²SCAN+rVV10": ["reacts too slowly to stay", "reacts too slowly to stay", "reacts too slowly to stay"], "rev-vdW-DF2": ["reacts too slowly to stay", "reacts too slowly to stay", "reacts too slowly to stay"], "optB88-vdW": ["reacts too slowly to stay", "reacts too slowly to stay", "reacts too slowly to stay"], "HSE06-D3(BJ)": ["reacts too slowly to stay", "reacts too slowly to stay", "reacts too slowly to stay"], "ωB97M-V": ["reacts too slowly to stay", "reacts too slowly to stay", "reacts too slowly to stay"]}}, "log10_of_the_precursor's_uptake_on_Mo(110)_over_that_on_fluorinated HfO₂": {"without the inhibitor": {"r²SCAN+rVV10": [0.2, "0.0 to 3.5", "0.3 to 6.0"], "rev-vdW-DF2": ["0.9 to 3.4", "1.8 to 6.5", "2.3 to 8.4"], "optB88-vdW": ["0.0 to 1.1", "0.4 to 4.6", "1.0 to 6.9"], "spread": [3.2, 3.0, 2.4]}}, "at_400_C": {"the inhibitor": "By r²SCAN+rVV10, on Mo(110) the inhibitor stays unless it decomposes, and on fluorinated HfO₂ it reacts too slowly to stay. On Mo(110) no rate is given for the layer's loss by heat. On fluorinated HfO₂ the inhibitor would react in about 10^4.7 s, so a longer dose or a slightly lower barrier would leave some of it. The film's own surface is like Mo(110), so in this model further doses of the inhibitor would fare on the film as they do there.", "without the inhibitor": "By r²SCAN+rVV10, on Mo(110) the precursor binds by 5.1 eV and stays, and is assumed to be taken up at every collision, which is an upper limit, as any barrier on its way in is left out. On Mo(110) its bound state already has a bond far longer than in the gas, and so is partly reacted. On fluorinated HfO₂ the precursor is taken up by reacting (MoO₂Cl₂ → MoO₂Cl* + Cl*, with one of the face's O pulled off it and onto the Mo in the product's settled form), at about 10^1 s⁻¹, or at about 10^4 s⁻¹ if that product, which can fall back, is used up at once. Its calculated uptake is left undecided between the two by r²SCAN+rVV10 and optB88-vdW, but at least tenfold faster on Mo(110) by rev-vdW-DF2. It's over 1 s⁻¹ on both by r²SCAN+rVV10."}}, "run_times": {"about": "Measured hours of all the calculations that this pair draws on, most of which other records share. A card is a GPU.", "programs": ["dft", "dft", "PET-MAD-S 1.6.0", "simple-dftd3 1.7"], "r²SCAN+rVV10": {"core_hours": 1136.11, "card_hours": 0.94}, "rev-vdW-DF2": {"core_hours": 142.98}, "optB88-vdW": {"core_hours": 141.52}, "HSE06-D3(BJ)": {"core_hours": 116.87}, "ωB97M-V": {"core_hours": 385.88}, "searches, and other runs": {"core_hours": 417.57, "card_hours": 0.27}}}